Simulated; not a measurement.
{"formula": "MnFeCl4", "space_group": "C2/m", "property": "refractive index and optical absorption", "method": {"name": "r²SCAN+U+rVV10 by independent particles, moved to HSE06's gap, without excitons, local fields, phonons or spin–orbit coupling", "program": "dft", "known_error": "We have no test on magnets, and in our tests on 54 other crystals with direct gaps over 1.2 eV, it missed the refractive index measured below the gap by 3% on average."}, "notes": ["In a magnet one shift for all transitions is crude, and those within an ion's own shell, which colour many such crystals, are missing. Local fields would lower the index and the absorption most for light polarised perpendicular to its layers. In our tests on four layered semiconductors, that index less the one within the layers was 0.2 to 0.6 too high, so a large birefringence may be half the real one, and a small one many times too small or of the wrong sign.", "The onsets share the error of HSE06's gap. In our tests on 44 magnetic insulators of 3d metals, HSE06 missed the measured gap, mostly an edge of absorption, by 0.7 eV on average, and was usually too wide.", "Coordinates of k are in the reciprocal axes of the conventional cell.", "The remaining notes are on the crystal's structure and ground state.", "In our tests on five chlorides and bromides, the gap in r²SCAN with a U was up to 1.5 eV too narrow.", "r²SCAN+U+rVV10 can choose the wrong magnetic order, or give one to a crystal that really has none.", "With a U, an order of the d orbitals can distort a crystal far more than it really does."], "caution": "The crystal's structure or ground state is in some doubt; see the notes after the results.", "values": {"refractive_index_at_long_wavelengths": 1.86, "electronic_permittivity": 3.44, "refractive_index_at_589_nm": 1.89, "refractive_index_at_589_nm_by_polarisation": {"perpendicular to the ab plane": 1.85, "along a": 1.91, "along b": 1.92}, "birefringence_at_long_wavelengths": 0.064, "birefringence_at_589_nm": 0.071, "abbe_number": 35, "onset_of_direct_absorption_at_1_per_μm_eV": 3.82, "onset_above_band_gap_eV": 0.57, "onset_of_direct_absorption_at_10_per_μm_eV": 5.66, "direct_absorption_at_589_nm_per_μm": 0, "efficiency_of_an_ideal_solar_cell_0.5_μm_thick_by_direct_absorption_percent": 0.5}, "structure": {"cell": {"a": 6.341, "b": 3.613, "c": 11.812, "beta": 100.31}, "sites": [["Mn", "2a", 0, 0, 0], ["Fe", "2d", 0, 0.5, 0.5], ["Cl", "4i", 0.1265, 0, 0.3831], ["Cl", "4i", 0.2921, 0, 0.8782]], "relaxed_in": "r²SCAN+U+rVV10 (U = 1.7 eV on Mn and 2.5 eV on Fe)", "starting_structure": "a calculated one, made by putting other elements into a structure from the Materials Project or the Crystallography Open Database and relaxing it with the learned potential PET-OMat"}, "ground_state": {"method": "r²SCAN+U+rVV10", "program": "dft", "energy_above_hull_meV_per_atom": 3, "magnetic_order": "ferrimagnetic", "kind_of_order_is_decided_in_this_method": false}, "notes_on_the_results": {"notes": ["Every transition is moved up by 0.59 eV, which makes the least direct gap 3.30 eV, as in HSE06. The band gap in HSE06 is 3.25 eV, and without phonons nothing is absorbed between the two.", "The transition across r²SCAN+U+rVV10's least direct gap, at the zone-boundary point k = (1, 0, 0), is forbidden or nearly so: its Kane energy 2|p|²/m is under 0.01 eV. No transition at that point up to 3.0 eV higher has a mean Kane energy of 1 eV.", "Direct absorption that is under 1 per μm, but can still matter in a thick piece, begins at the least direct gap of 3.30 eV.", "Some polarisation reaches 1 per μm at 3.81 eV, and each has done so by 4.30 eV. But they don't all reach it at once until 4.46 eV.", "Up to 10 eV, the mean ε₂, smoothed by 0.1 eV, has a peak of 5.0 at 8.7 eV.", "The remaining notes are on the crystal's structure and ground state.", "The crystal's structure is within 0.1 Å of space group R-3m.", "The crystal's relaxation began in space group R-3m with 6 atoms in the primitive cell, and didn't keep that symmetry.", "The magnetic order is undecided, since the lowest states are too close to rank with confidence."]}, "run_times": {"this_property": ["HSE06 single point with band energies (6 atoms, 60 k-points, bands at 5 k-points, spin-polarised): 26 s on 16 vCPUs (AMD EPYC).", "r²SCAN+U+rVV10 single point with independent-particle optics (6 atoms, 288 k-points, 144-point k-mesh for the optics, 66 bands, k·p interpolation between the k-points, spin-polarised): 17 s on 16 vCPUs (AMD EPYC).", "r²SCAN+U+rVV10 single point with independent-particle optics (6 atoms, 288 k-points, 1 k-point for the optics, 23 empty bands, spin-polarised): 38 s on 16 vCPUs (AMD EPYC).", "Together these used 22 vCPU-minutes."]}}